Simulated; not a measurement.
{"series": "Exchange of X in SiH2X2 with H2O, in the gas", "what_changes": "the ligand X", "about": "These values are gathered from the members' own records, and the series may have further members that aren't given here. A pair of members is compared in the methods that have both. The methods disagree on it if two put it in opposite orders, each by more than any stated margin, and it's otherwise too close to tell if one is within that margin. Signs are counted likewise. A percentage is null where the mean size is within the margin. Agreement between methods doesn't show that they're right.", "quantities": [{"quantity": "the reaction's enthalpy at 298 K, in kJ/mol", "methods_and_checks": ["Single points, in Gaussian bases, on PBE0-D3(BJ) structures, with shared vibrational and spin–orbit terms. CCSD(T) is in a triple-zeta basis, with MP2's correction to quadruple zeta. A member may never have been made. The check that follows covers only the members that are marked as within it. On 30 measured exchange enthalpies (nearly all the mean, per ligand, of replacing all of a centre's halides, methyls or hydrides with HF or water), ωB97M-V is off by a mean of 5 kJ/mol (11%), and passes the marks that were set beforehand."], "members": [{"member": "SiH2Me2 (X = Me)", "note": "It's within the check.", "ωB97M-V": -93.8, "PBE0-D3(BJ)": -86.8, "r²SCAN-D4": -96.6, "ωB97M(2)": -94.7, "CCSD(T)": -95.3}, {"member": "SiH2(SiH3)2 (X = SiH3, silyl)", "ωB97M-V": -75.4, "PBE0-D3(BJ)": -53.9, "r²SCAN-D4": -66.7, "ωB97M(2)": -75.6, "CCSD(T)": -72.5}, {"member": "SiH2Cl2 (X = Cl)", "note": "It's within the check.", "ωB97M-V": -8.3, "PBE0-D3(BJ)": -2.8, "r²SCAN-D4": -8.4, "ωB97M(2)": -9.4, "CCSD(T)": -10.4}, {"member": "SiH2Br2 (X = Br)", "note": "It's within the check.", "ωB97M-V": -12.2, "PBE0-D3(BJ)": -3.8, "r²SCAN-D4": -11.8, "ωB97M(2)": -10.7, "CCSD(T)": -12.7}, {"member": "SiH2I2 (X = I)", "note": "It's within the check.", "ωB97M-V": -20.5, "PBE0-D3(BJ)": -8.3, "r²SCAN-D4": -19.2, "ωB97M(2)": -17.7, "CCSD(T)": -19.4}, {"member": "SiH2(NHtBu)2 (X = NHtBu, tert-butylamido)", "ωB97M-V": -39.9, "PBE0-D3(BJ)": -37.5, "r²SCAN-D4": -43.9, "ωB97M(2)": -41.4, "CCSD(T)": -41.1}, {"member": "SiH2(NMe2)2 (X = NMe2, dimethylamido)", "ωB97M-V": -36.6, "PBE0-D3(BJ)": -32.9, "r²SCAN-D4": -38.5, "ωB97M(2)": -36.8, "CCSD(T)": -36.3}, {"member": "SiH2(NEt2)2 (X = NEt2, diethylamido)", "ωB97M-V": -39.8, "PBE0-D3(BJ)": -37.1, "r²SCAN-D4": -44.2, "ωB97M(2)": -40.7, "CCSD(T)": -39.4}], "agreement": {"margin": 4.0, "all methods": {"on_each_member's_sign": {"agree": 6, "disagree": 0, "too_close_to_tell": 2}, "on_each_pair's_order": {"agree": 24, "disagree": 0, "too_close_to_tell": 4}}, "PBE0-D3(BJ) against ωB97M-V": {"on_each_member's_sign": {"agree": 6, "disagree": 0, "too_close_to_tell": 2}, "on_each_pair's_order": {"agree": 24, "disagree": 0, "too_close_to_tell": 4}, "mean_difference": 7.93, "mean_absolute_difference_as_percent_of_the_mean_size": 19.4, "mean_absolute_difference_in_changes_between_members_as_percent_of_their_mean_size": 20.2}, "r²SCAN-D4 against ωB97M-V": {"on_each_member's_sign": {"agree": 8, "disagree": 0}, "on_each_pair's_order": {"agree": 24, "disagree": 0, "too_close_to_tell": 4}, "mean_difference": -0.35, "mean_absolute_difference_as_percent_of_the_mean_size": 7.2, "mean_absolute_difference_in_changes_between_members_as_percent_of_their_mean_size": 13.3}, "ωB97M(2) against ωB97M-V": {"on_each_member's_sign": {"agree": 8, "disagree": 0}, "on_each_pair's_order": {"agree": 24, "disagree": 0, "too_close_to_tell": 4}, "mean_difference": -0.0625, "mean_absolute_difference_as_percent_of_the_mean_size": 2.8, "mean_absolute_difference_in_changes_between_members_as_percent_of_their_mean_size": 4.7}, "CCSD(T) against ωB97M-V": {"on_each_member's_sign": {"agree": 8, "disagree": 0}, "on_each_pair's_order": {"agree": 24, "disagree": 0, "too_close_to_tell": 4}, "mean_difference": -0.075, "mean_absolute_difference_as_percent_of_the_mean_size": 3.1, "mean_absolute_difference_in_changes_between_members_as_percent_of_their_mean_size": 5.5}}}, {"quantity": "the saddle point's enthalpy over the separate reactants at 298 K, in kJ/mol", "methods_and_checks": ["Single points, in Gaussian bases, on PBE0-D3(BJ) structures, with shared vibrational and spin–orbit terms. CCSD(T) is in a triple-zeta basis, with MP2's correction to quadruple zeta. A member may never have been made. The check that follows covers only the members that are marked as within it. A check on 9 measured activation energies (of β-hydride elimination from alkyls of B, Al and Ga, and of the decay of SiH4, Si2H6 and GeH4) missed its marks, as only 5 gave a saddle in PBE0. With ωB97M-V added for such saddles, 9 of the same cases give one, and ωB97M-V is off by a mean of 10 kJ/mol (6.3%), and most on Si2H6, whose saddle lies under its products. Its changes between like molecules are 83% off, and too few are clear for a verdict. Any complex of the two reactants isn't calculated here. Where a Lewis acid meets a base such as NH3 or H2O, the barrier from their complex can be higher by 100 kJ/mol or more."], "members": [{"member": "SiH2Me2 (X = Me)", "ωB97M-V": 185.1, "PBE0-D3(BJ)": 176.0, "r²SCAN-D4": 169.4, "ωB97M(2)": 193.0, "CCSD(T)": 194.6}, {"member": "SiH2(SiH3)2 (X = SiH3, silyl)", "ωB97M-V": 156.8, "PBE0-D3(BJ)": 151.2, "r²SCAN-D4": 147.6, "ωB97M(2)": 166.9, "CCSD(T)": 170.8}, {"member": "SiH2Cl2 (X = Cl)", "ωB97M-V": 55.1, "PBE0-D3(BJ)": 49.8, "r²SCAN-D4": 46.0, "ωB97M(2)": 61.1, "CCSD(T)": 64.2}, {"member": "SiH2Br2 (X = Br)", "ωB97M-V": 44.9, "PBE0-D3(BJ)": 40.3, "r²SCAN-D4": 35.8, "ωB97M(2)": 49.7, "CCSD(T)": 52.4}, {"member": "SiH2I2 (X = I)", "ωB97M-V": 41.4, "PBE0-D3(BJ)": 38.3, "r²SCAN-D4": 33.7, "ωB97M(2)": 46.1, "CCSD(T)": 49.9}, {"member": "SiH2(NHtBu)2 (X = NHtBu, tert-butylamido)", "ωB97M-V": 72.6, "PBE0-D3(BJ)": 63.4, "r²SCAN-D4": 59.4, "ωB97M(2)": 74.3, "CCSD(T)": 75.7}, {"member": "SiH2(NMe2)2 (X = NMe2, dimethylamido)", "ωB97M-V": 61.2, "PBE0-D3(BJ)": 54.5, "r²SCAN-D4": 50.2, "ωB97M(2)": 63.5, "CCSD(T)": 65.5}, {"member": "SiH2(NEt2)2 (X = NEt2, diethylamido)", "ωB97M-V": 60.1, "PBE0-D3(BJ)": 55.1, "r²SCAN-D4": 47.8, "ωB97M(2)": 62.1, "CCSD(T)": 63.6}], "agreement": {"margin": 4.0, "all methods": {"on_each_member's_sign": {"agree": 8, "disagree": 0}, "on_each_pair's_order": {"agree": 24, "disagree": 0, "too_close_to_tell": 4}}, "PBE0-D3(BJ) against ωB97M-V": {"on_each_member's_sign": {"agree": 8, "disagree": 0}, "on_each_pair's_order": {"agree": 26, "disagree": 0, "too_close_to_tell": 2}, "mean_difference": -6.08, "mean_absolute_difference_as_percent_of_the_mean_size": 7.2, "mean_absolute_difference_in_changes_between_members_as_percent_of_their_mean_size": 4.4}, "r²SCAN-D4 against ωB97M-V": {"on_each_member's_sign": {"agree": 8, "disagree": 0}, "on_each_pair's_order": {"agree": 25, "disagree": 0, "too_close_to_tell": 3}, "mean_difference": -10.9, "mean_absolute_difference_as_percent_of_the_mean_size": 12.9, "mean_absolute_difference_in_changes_between_members_as_percent_of_their_mean_size": 5.4}, "ωB97M(2) against ωB97M-V": {"on_each_member's_sign": {"agree": 8, "disagree": 0}, "on_each_pair's_order": {"agree": 24, "disagree": 0, "too_close_to_tell": 4}, "mean_difference": 4.94, "mean_absolute_difference_as_percent_of_the_mean_size": 5.8, "mean_absolute_difference_in_changes_between_members_as_percent_of_their_mean_size": 6.1}, "CCSD(T) against ωB97M-V": {"on_each_member's_sign": {"agree": 8, "disagree": 0}, "on_each_pair's_order": {"agree": 24, "disagree": 0, "too_close_to_tell": 4}, "mean_difference": 7.44, "mean_absolute_difference_as_percent_of_the_mean_size": 8.8, "mean_absolute_difference_in_changes_between_members_as_percent_of_their_mean_size": 7.5}}}]}